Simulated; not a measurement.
{"formula": "AgCdInS3", "space_group": "Cm", "property": "point defect", "of": {"defect": "S vacancy", "site": ["S", "2a", 0.5004, 0, 0.2547]}, "method": {"name": "DD-RSH-CAM supercell at one k-point, with the atoms held where r²SCAN+rVV10 left them after a search in PBEsol, and corrected for its size", "program": "VASP 6.6.1, with our DFT code for the band gap and the permittivities, and pydefect 0.10.1 for the correction", "known_error": "Seven anion vacancies' levels were 0.2 eV from measured ones on average."}, "notes": ["Charges from +2 to −2 were calculated, in a supercell of 48 atoms whose images lie 10.0 Å apart. There, at one mean-value k-point, away from Γ, VASP relaxed 15 defect structures with PBEsol, and then, with r²SCAN+rVV10, the best at each charge that the defect held. A relaxation stops, often at its first step in the second functional, once it is predicted to gain under 4 meV more in the first or 8 meV in the second, and that gain is counted. One that runs out of steps may have up to 50 meV left. The size correction (after Kumagai and Oba) uses a static permittivity of 9.2 to 10.3 by axis. Of three sites it is on the one that is lowest at a charge of +2, by 0.15 and 0.54 eV in PBEsol. Its other charges were started only there, and on another site its levels may differ.", "The remaining notes are on the crystal's structure and ground state.", "r²SCAN+rVV10 puts Cu's and Ag's filled d levels too high, so such a compound's gap is typically 0.6 to 1.1 eV too narrow, and can close."], "structure": {"cell": {"a": 13.647, "b": 4.076, "c": 5.87, "beta": 115.59}, "sites": [["Ag", "2a", 0, 0, 0], ["Cd", "2a", 0.3358, 0, 0.3373], ["In", "2a", 0.6627, 0, 0.6511], ["S", "2a", 0.167, 0, 0.9073], ["S", "2a", 0.5004, 0, 0.2547], ["S", "2a", 0.829, 0, 0.5848]], "relaxed_in": "r²SCAN+rVV10", "starting_structure": "a calculated one, made by putting other elements into a structure from the Materials Project or the Crystallography Open Database and relaxing it with the learned potential PET-OMat"}, "values": {"host_band_gap_eV": 1.72, "stable_charges": [2, 0], "transition_levels": [{"charges": "+2/0", "above_valence_band_eV": 0.62, "below_conduction_band_eV": 1.1}]}, "ground_state": {"method": "r²SCAN+rVV10", "program": "our DFT code", "energy_above_hull_meV_per_atom": 20, "magnetic_order": "none"}, "notes_on_the_results": {"notes": ["VASP then ran DD-RSH-CAM on six of the defect's structures and on the perfect cell, with the atoms held. Those are the states that were stable in r²SCAN or might become so, and the hybrid hasn't tested any other charge. The valence-band top is the perfect cell's highest level, moved by r²SCAN's step from its k-point to the true top, and the gap of 1.7 eV is DD-RSH-CAM's by our DFT code. DD-RSH-CAM's share of exact exchange falls from 100% at short range to 16% at long range, which is the inverse of the crystal's electronic permittivity, and is half way between at 0.4 Å.", "As the Fermi level rises through the gap, the defect's charge goes from +2 to 0. (+2/0) lies 0.62 eV above the valence-band top and 1.10 eV below the conduction-band bottom. It takes more than one electron at once (negative U), and there the charge +1 lies 0.96 eV higher. No negative state was found to be stable in the gap (though the crossing (0/−1) lies only 0.36 eV inside the conduction band).", "Counting from the valence-band top, the study from r²SCAN+rVV10's energies, in HSE06's gap of 1.3 eV, has (+2/0) at 0.06 eV. That puts (+2/0) 1.20 eV below HSE06's conduction-band bottom.", "At a charge of +2, its nearest In (at first 2.42 Å away) moves about 0.8 Å outwards, its nearest Cd (at first 2.49 Å away) moves about 0.65 Å outwards, and its 2 nearest Ag (at first 2.53 Å away) move about 0.6 Å outwards. At a charge of 0, its nearest In (at first 2.42 Å away) moves about 0.55 Å inwards, its nearest Cd (at first 2.49 Å away) moves about 0.45 Å inwards, and its 2 nearest Ag (at first 2.53 Å away) move about 0.85 Å inwards."]}, "run_times": {"this_property": ["Our DFT code, r²SCAN DFPT permittivity and Born charges with their ground state (6 atoms, 243 k-points, further k-points of its own for the field's response): 4.7 min on 4 vCPUs (Intel Xeon Platinum 8488C).", "Our DFT code, RPA@r²SCAN dielectric matrix at one q-point with its ground state (6 atoms, 6 k-points, 1,322 empty bands, 150 eV screening cutoff): 27 s on 16 vCPUs (AMD EPYC).", "Our DFT code, DD-RSH-CAM single point (6 atoms, 135 k-points): 92 s on 16 vCPUs (AMD EPYC).", "Our DFT code, DD-RSH-CAM's screened stand-in single point with band energies (6 atoms, 135 k-points, bands at 1 k-point): 2.3 min on 16 vCPUs (Intel Xeon).", "Our DFT code, r²SCAN single point, 2 runs (6 atoms): 6 s (64 k-points) and 18 s (243 k-points) on 4 vCPUs (Intel Xeon).", "Our DFT code, r²SCAN single point with band energies, 2 runs (6 atoms, 144 k-points): 10 s (bands at 10 k-points) and 29 s (bands at 283 k-points) on 4 vCPUs (Intel Xeon).", "Our DFT code, HSE06 single point with band energies (6 atoms, 135 k-points, bands at 1 k-point): 2.4 min on 16 vCPUs (Intel Xeon).", "Our DFT code, r²SCAN single point with band energies (6 atoms, 135 k-points, bands at 4 k-points): 5 s on 4 vCPUs (Intel Xeon 6975P-C).", "Our DFT code, r²SCAN DFPT Γ-point phonons, permittivity and Born charges with their ground state (6 atoms, 243 k-points, further k-points of its own for the field's response): 7 s on one H100 GPU.", "pydefect, finite-size charge corrections, 24 runs: 1 to 3 s each on 4 vCPUs, summing to 58 s.", "Its runs, timed or not, include those on the perfect crystal, and the semilocal search for the defect's structures."]}}